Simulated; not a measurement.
{"formula": "LaNiSi", "space_group": "P2_13", "property": "orbital make-up of the electronic states", "method": {"name": "r²SCAN, with Löwdin's projections of the states", "program": "our DFT code", "known_error": "In our tests on 61 crystals, our DFT code and VASP agreed within 0.05 eV on a centre and 1 point on a share nine times in ten, but another choice of orbitals often changes a share by 10 to 60% of itself, and typically moves a centre by 0.1 eV, or by 0.3 for an early metal's d and 0.7 for a metal's p."}, "notes": ["Our DFT code projects the states on free atoms' orbitals, made orthogonal by Löwdin's method, and our own script averages over energy, so counts and shares are approximate.", "A shell's centre is the mean energy of the middle 80% of its filled states, over all its element's atoms, and its marks are the means around their 10% and 90% points. Its count includes its share of the bonds, so a formally empty shell has one too.", "Energies are from the Fermi level, and states are counted down to −12 eV, or −17 for La 5d and Si 3p. A shell may have gaps between its marks, so its centre is a mean and needn't be a level. Weight in a distant band can pull a mark far out, and the centre too.", "Densities of states are of both spins, and are converged to about 5%, except beside narrow peaks and in dips. Those at the Fermi level are averaged over about 0.1 eV, so beside a steep edge they take in its tail.", "The rest of the states lies in shells that aren't named, such as most elements' outer s, or in no orbital, as between the atoms. Most metals' empty p shells aren't projected on, so their neighbours' counts and shares take in part of that weight.", "The d shell of La is wide enough to take in part of the neighbours' states, so its weight in the filled states and at the Fermi level can be too high.", "The f shell of La is empty in the free atom, so its count is mixed in from other states, and its weight in the filled states and at the Fermi level depends much on the projection."], "values": {"filled_shells": {"La 5d": {"electrons_per_atom": 2.2, "centre_eV": -2.46, "lower_mark_eV": -6.8, "upper_mark_eV": -0.3}, "La 4f": {"electrons_per_atom": 0.2, "centre_eV": -1.79, "lower_mark_eV": -4.5, "upper_mark_eV": -0.2}, "Ni 3d": {"electrons_per_atom": 8.9, "centre_eV": -2.36, "lower_mark_eV": -3.5, "upper_mark_eV": -1.4}, "Si 3p": {"electrons_per_atom": 3.0, "centre_eV": -2.93, "lower_mark_eV": -4.6, "upper_mark_eV": -0.9}}, "states_at_the_fermi_level_per_eV_per_atom": 0.88, "mean_states_per_eV_per_atom_in_ranges_from_the_fermi_level": {"−1.5 to 0 eV": 0.64, "−0.3 to 0 eV": 0.62, "0 to 0.3 eV": 0.93, "0 to 1.5 eV": 0.68}, "shares_at_the_fermi_level_percent": {"La 5d": 40, "Ni 3d": 23, "Si 3p": 21, "La 4f": 5, "the rest": 11}, "states_at_the_fermi_level_per_eV_per_atom_of_its_element": {"La 5d": 1.06, "La 4f": 0.12, "Ni 3d": 0.62, "Si 3p": 0.55}}, "structure": {"cell": {"a": 6.226}, "sites": [["La", "4a", 0.1175, 0.1175, 0.1175], ["Ni", "4a", 0.8386, 0.8386, 0.8386], ["Si", "4a", 0.4098, 0.4098, 0.4098]], "relaxed_in": "r²SCAN", "starting_structure": "a calculated one from the Alexandria database"}, "ground_state": {"method": "r²SCAN", "program": "our DFT code", "energy_above_hull_meV_per_atom": 0, "magnetic_order": "none"}, "notes_on_the_results": {"notes": ["Within 1.5 eV of the Fermi level the density of states, per eV and atom and averaged over about 0.1 eV, is highest (1.20) at −1.25 eV. It stays above half of that from −2.53 to −0.98 eV, which reaches beyond those 1.5 eV. Within 1.5 eV of the Fermi level it is lowest (0.18) at −0.60 eV."]}, "run_times": {"this_property": ["Our DFT code, r²SCAN single point with density of states (12 atoms, 6×6×6 k-mesh, 11×11×11 k-mesh for the density of states): 48 s on 16 vCPUs (Intel Xeon)."]}}